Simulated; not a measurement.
{"formula": "Ti3V2O9", "space_group": "C2/c", "property": "relaxed structure and formation energy", "method": {"name": "r²SCAN+U (U = 1.4 eV on Ti and 1 eV on V)", "program": "dft", "known_error": "On oxides and halides with a U in our tests, it missed measured formation enthalpies by 0.03 eV per atom and volumes by 1% on average. Its competing phases and elements may have used any of our builds. Put on one zero, their energies agreed within 0.13 meV per atom in nine of ten, but about one magnetic run in fifty ended in another state."}, "notes": ["A learned potential took the relaxation's first steps, and DFT finished it. No distortion of lower symmetry was looked for, except any that an order of spins or orbitals brings, so the crystal may be unstable against one.", "The hull is built from a list of measured and predicted phases of these elements, in the same method. Most of those were relaxed by a learned potential and then loosely by DFT, which in a few left the potential's cell as it was.", "The energies of the metals with a U, and of O₂, F₂ and Cl₂, each have a shift that is fitted to measured formation enthalpies.", "A label such as Ti1 counts that element's sites, in the structure's order.", "The formation energy is relative to Ti's fitted energy, V's fitted energy and O₂'s fitted energy.", "In our tests on oxides, the gap in r²SCAN with a U missed measured ones by 0.5 eV on average, and was about as often too wide as too narrow.", "r²SCAN+U can choose the wrong magnetic order, or give one to a crystal that really has none."], "caution": "Some of these results are doubtful; see the notes after them.", "values": {"formation_energy_eV_per_atom": -3.007, "energy_above_hull_meV_per_atom": 14, "band_gap_eV": 1.17, "gap_is_direct": true, "least_direct_gap_eV": 1.17, "density_g_per_cm3": 4.45, "volume_Å3_per_atom": 10.38, "magnetic_order": "antiferromagnetic", "kind_of_order_is_decided_in_this_method": true, "net_moment_μB_per_formula_unit": 0.0, "dimensions_of_bonding": 3, "is_polar": false, "nearest_neighbours_Å": {"V–O": 1.88, "Ti–O": 1.9}, "neighbours": {"Ti1 and Ti2": "6 O at 1.90 to 2.06 Å [TiO₆ octahedron, angles 79 to 102°]", "V": "6 O at 1.88 to 2.14 Å [VO₆ octahedron, uneven bonds, angles 76 to 108°]", "O1": "2 Ti at 1.99 Å and 2 V at 2.14 Å", "O2": "1 Ti at 1.98 Å and 3 V (1 at 2.00, 1 at 2.01 and 1 at 2.14 Å)", "O3": "2 Ti at 1.90 and 1.94 Å and 1 V at 2.02 Å", "O4": "1 V at 1.88 Å and 2 Ti at 1.95 and 2.03 Å", "O5": "3 Ti (1 at 1.90, 1 at 1.96 and 1 at 2.06 Å)"}, "shortest_distances_of_other_pairs_Å": {"V–V": 2.8, "Ti–V": 3.0, "Ti–Ti": 3.06}, "lowest_mixture_of_other_formulas": [{"formula": "TiO2", "space_group": "I4_1/amd", "share_of_atoms": 0.643, "formation_energy_eV_per_atom": -3.301, "structure_is_from": "the Materials Project"}, {"formula": "V2O3", "space_group": "C2/c", "share_of_atoms": 0.357, "formation_energy_eV_per_atom": -2.517, "structure_is_from": "the Materials Project"}], "energy_above_that_mixture_meV_per_atom": 14}, "measured": ["Measured: density 4.48 g/cm³ (schreyerite)."], "structure": {"cell": {"a": 16.96, "b": 5.032, "c": 7.075, "beta": 105.66}, "sites": [["Ti", "4a", 0, 0, 0], ["Ti", "8f", 0.2156, 0.0027, 0.076], ["V", "8f", 0.0749, 0.5004, 0.3953], ["O", "4e", 0, 0.8206, 0.25], ["O", "8f", 0.0442, 0.3402, 0.1261], ["O", "8f", 0.1082, 0.1436, 0.521], ["O", "8f", 0.1767, 0.33, 0.9332], ["O", "8f", 0.2263, 0.1734, 0.3209]], "relaxed_in": "r²SCAN+U (U = 1.4 eV on Ti and 1 eV on V)", "before_relaxation": {"source": "a calculated one from the Open Quantum Materials Database", "space_group": "C2/c", "cell": {"a": 17.041, "b": 5.027, "c": 7.132, "beta": 105.99}, "sites": [["Ti", "4a", 0, 0, 0], ["Ti", "8f", 0.2164, 0.0039, 0.0785], ["V", "8f", 0.0746, 0.5, 0.3975], ["O", "4e", 0, 0.8188, 0.25], ["O", "8f", 0.0446, 0.3367, 0.1278], ["O", "8f", 0.1086, 0.1429, 0.5237], ["O", "8f", 0.1776, 0.33, 0.9323], ["O", "8f", 0.225, 0.1746, 0.3209]]}}, "notes_on_the_results": {"notes": ["Through its 6 O, Ti1 shares edges with 4 V, and corners with 4 Ti (Ti–O–Ti 126 to 135°) and 4 V. Through its 6 O, Ti2 shares edges with 2 Ti, and corners with 5 Ti (Ti–O–Ti 127 to 135°) and 3 V. Through its 6 O, V shares a face with 1 V, edges with 2 Ti and 1 V, and corners with 5 Ti and 2 V (V–O–V 124°).", "The TiO₂ in the mixture lies 8 meV per atom below its usual form, which is in space group P4_2/mnm (COD 9001681).", "Another structure of this formula, one from the Materials Project in space group C2/c too but with its atoms arranged differently, lies 253 meV per atom above the crystal.", "Occupations of the d shells' natural orbitals, out of 1 for each spin, with U = 1.4 eV on Ti and 1 eV on V: Ti1, 0.30, 0.29, 0.17, 0.15 × 2 in both spins; Ti2, majority 0.30, 0.29, 0.19, 0.16, 0.14 and minority 0.29 × 2, 0.17, 0.15, 0.14; V, majority 0.97, 0.95, 0.27, 0.22, 0.18 and minority 0.22, 0.20, 0.12, 0.08, 0.07.", "The electrons with a U may settle in several states, and this is the lowest that a search found in this cell.", "The band gap is direct, at a point near k = (0, 0.52, 0). The valence bands are as high at a point near k = (1, 0.4, 0), to within 0.01 eV. The conduction bands are as low at the zone-boundary point k = (0.5, 0.5, 0), to within 0.01 eV. Here k is in the reciprocal axes of the conventional cell."]}, "run_times": {"relaxation_and_ground_state": ["The learned potential PET-OMat, first guess at the structure, which DFT may not use (28 atoms): 8 s on 4 vCPUs (AMD EPYC).", "r²SCAN+U single point, 19 runs (spin-polarised): from 12 s (28 atoms, 36 k-points) to 58 s (28 atoms, 144 k-points) on 16 vCPUs, summing to 9.6 min.", "r²SCAN+U single point, 3 runs (28 atoms, light settings): from 15 s (64 k-points) to 27 s (24 k-points, spin-polarised) on 4 vCPUs (AMD EPYC), summing to 64 s.", "r²SCAN+U search for the lowest filling of the orbitals, 2 runs (28 atoms, 9 k-points, spin-polarised, light settings): 22 s to 1.7 min each on 4 vCPUs (AMD EPYC).", "r²SCAN+U relaxation, 2 runs (28 atoms, spin-polarised): 29 s (36 k-points, 6 steps) and 35 s (64 k-points, 7 steps) on 16 vCPUs (AMD EPYC).", "r²SCAN+U single point with band energies, 3 runs (28 atoms, 144 k-points, spin-polarised): from 41 s (bands at 31 k-points) to 54 s (bands at 30 k-points) on 16 vCPUs (AMD EPYC), summing to 2.5 min.", "Together these used 3.7 vCPU-hours."]}}